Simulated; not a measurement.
{"fragment": "H2", "formula": "H2", "covered_by": "H*, 20 in the cell, or 14.8 a nm²", "face": "Ru(10-15)", "about": "Part of a network of reactions for the thermal atomic layer deposition of Ru on itself. The slab was cut from the crystal at rev-vdW-DF2's lattice (a = 2.711, c = 4.276 Å), and is 7.2 Å thick, with its lowest 50% of atoms held. It has narrow (0001) terraces, between steps of both close-packed sorts. In rev-vdW-DF2's tests of this slab with Cl, CO and an adatom, a finer k-mesh than the energies' moved an energy of adsorption by up to 0.01 eV (0.6%), a wider cell (where the site was the same) by 0.01 eV (0.6%), and more held layers by 0.13 eV (7.0%), where the percentages are of those energies' mean size.", "method": "Plane-wave PAW DFT in our DFT code. rev-vdW-DF2 made the structures and vibrations, from starts that learned potentials proposed, and r²SCAN+rVV10, optB88-vdW and RPBE are single points on those structures. optB88-vdW is close kin to rev-vdW-DF2, so their agreement shows little. RPBE has no dispersion, so it binds large fragments too weakly, to the slab and to each other. A star marks what is adsorbed. Energies are electronic, with no zero-point energy unless they say so. PET-MAD ran with D3 dispersion. The slab is Ru80, with its lowest 40 atoms held, in a cell of 1.35 nm² by 22.5 Å, with a dipole correction. Its k-mesh is 2×2 shifted for structures and 3×3 for energies, which are extrapolated from a Gaussian smearing of 0.2 eV. Each energy had a search for lower electronic states. rev-vdW-DF2's also tested for a magnet, and the other methods have spin only where it found one. In a bond or a structure the slab's atoms are marked (s) and the layer's (l), and z is from the slab's highest atom under the layer alone. Atoms count as bonded within 1.22 times the sum of their covalent radii plus 0.1 Å, and hollows of different stacking aren't told apart. Wavenumbers are with the slab held still, so by the reduced mass the stretch of a bond to one of its atoms is too low, by up to about half where that atom is much the lighter. The layer is held still too, so the stretch of a heavy atom's bond to one of its light atoms can be several times too low. The layer's copies are spectators, and whatever the equation names is added to them. Every structure has that same count, which stay whole on the slab but are arranged anew, and its energy is taken against the layer alone, as its own search arranged it, which needn't be the lowest way. What is added can squeeze the spectators into the rest of a small cell, which can cost more than on a wide face at this coverage. Only a metal atom that is added, bare or in a complex, may bond to spectators, and not if one of its ligands is their like. Any other bond to one counts as another species, and so as another step. Whether such a layer would form, or last at a process's temperature, isn't tested here.", "the_layer_alone_in_rev-vdW-DF2": {"copies_by_their_bonds": {"H to 2 Ru": 12, "H to 3 Ru": 8}}, "known_errors": ["Against 9 binding energies of H, O and small molecules on Ru, Rh and Ir, derived from measurements, the mean absolute error was 0.33 eV (29% of the mean size) in rev-vdW-DF2, 0.49 (43%) in r²SCAN+rVV10, 0.33 (29%) in optB88-vdW and 0.29 (25%) in RPBE. In rev-vdW-DF2, all of them were too strong. RPBE's error is mostly that of NH₃ and two alkanes, which it binds too weakly or not at all. In rev-vdW-DF2, 7 differences between them of over 0.2 eV (0.61 on average) were 25% off, and 100% had the right sign. So rev-vdW-DF2 missed our pass mark (0.2 eV and 25%, with differences under 50% off and 85% right in sign). Trends between faces are barely tested. No measured case had a halogen, a precursor or a large ligand, or was on Mo or a compound.", "That check is of clean faces. Among spectators only two values were checked, water's binding among O on Ru and CO's barrier to burning among O on Rh (with 0.44 of a layer, against the measured 0.5), and the mean absolute error was 0.18 eV (20% of the mean size) in rev-vdW-DF2, 0.33 (37%) in r²SCAN+rVV10, 0.18 (21%) in optB88-vdW and 0.27 (30%) in RPBE. These are too few for a pass.", "A lower arrangement may exist. A fragment that is no step's reactant has seldom had such a start.", "Of 161 random states and tops on covered faces, a search twice as long from another seed found one lower by over 0.1 eV for 29 (18%), by 1.12 eV at most, and only a higher one for 25. It found one for 1 of the 2 that had none.", "In 14 random cases with no spin in the narrower cells, VASP's r²SCAN+rVV10 gave the saddles' heights over their two ends within 0.008 eV of this program's on average (1.0% of their mean size), and 0.04 eV at worst."], "search": "The learned potential PET-MAD relaxed 56 starts, and then 32 changes to the lowest. The starts brought the free molecule down onto the layer or into a hole in it, or took its poses from the clean face, so a lower form may lie behind a barrier. Some were set aside, as it left the surface (27 starts); it broke up (13 starts). Another learned potential relaxed the lowest again. DFT relaxed 6 of the proposed structures.", "reaction": "H2(g) → H2*", "its_energy_eV": {"covered": {"rev-vdW-DF2": -0.34, "r²SCAN+rVV10": -0.52, "optB88-vdW": -0.2, "RPBE": -0.05, "range": "0.47 eV, 169% of their mean size (0.32 eV without RPBE)", "signs": "agree"}, "clean": {"rev-vdW-DF2": -0.61, "r²SCAN+rVV10": -0.76, "optB88-vdW": -0.55, "RPBE": -0.41}}, "rise_from_the_clean_face_eV": {"rev-vdW-DF2": 0.27, "r²SCAN+rVV10": 0.24, "optB88-vdW": 0.35, "RPBE": 0.36, "range": "0.12 eV, 39% of their mean size (0.11 eV without RPBE)", "signs": "agree"}, "entrance": "PET-MAD pressed the molecule through the layer onto the slab and lifted it off in several ways, and DFT relaxed only the highest point of the lowest one or two, with the height of its centre held and springs that keep its bonds from stretching far, which can raise it. A point whose layer then moved by over 0.8 Å is passed over, so the easiest way in may be lower. It lay 2.0 Å from the slab, and at -0.08 eV against the free molecule in rev-vdW-DF2. So no clear barrier over the gas was seen, but the potential may hide one further in. The layer moved by up to 0.6 Å in that relaxation, so a point further in may lie higher.", "in_rev-vdW-DF2": {"bonded": "H to 1 Ru (×2)", "bonded_on_the_clean_face": "H to 1 Ru (×2)", "bonds_to_the_slab_Å": {"H1–Ru(s)": [1.76], "H2–Ru(s)": [1.76]}, "own_bonds_Å": {"H1–H2": 0.89}, "bader_charge_e": -0.02, "bader_charges_e": {"H1": -0.01, "H2": -0.01}, "work_function_eV": {"the_layer_alone": 5.52, "with_it": 5.27}, "wavenumbers_cm-1": "308 335 336 925 1642 2532", "to_the_nearest_spectators_Å": ["H1–H(l) 2.51", "H2–H(l) 2.51", "H2–H(l) 2.79"], "structure_Å": "H1 0.00 0.00 1.63; H2 -0.09 0.89 1.62; Ru(s) -0.64 0.38 0.03; H(l) -1.77 -1.10 0.23; H(l) -2.06 1.59 0.23; H(l) 0.89 3.24 0.50"}, "doubts": ["Some of these results are doubtful; see the notes after them."], "notes_on_the_results": {"doubts": ["In rev-vdW-DF2 2 of 6 starts of H2* didn't stay as they were. The lowest of those became 2 H*, 0.05 eV below the given state, which may be short-lived.", "On PET-MAD 13 of 56 starts of H2* broke up, so it may split where it reaches the slab, as most of those starts put it in a ready hole in the layer. Its state is only the lowest that stayed whole.", "On PET-MAD 29 of 40 starts of H2* on the clean face broke up, so it may split as it lands. Its state is only the lowest that stayed whole."]}, "run_times": ["a search for a fragment's layers with the learned potential PET-MAD (112 atoms): 1,544 s on 16 vCPUs (AMD EPYC).", "anneals by molecular dynamics, and relaxations with a learned potential, and not DFT (100 atoms): 58 s on one shared H100.", "relaxations with a learned potential, and not DFT, 2 runs (100 to 102 atoms): 1 to 2 s each on one shared H100.", "rev-vdW-DF2 relaxation of a slab in our DFT code, 10 runs (100 to 102 atoms): 67 to 273 s each on 16 vCPUs (AMD EPYC, Intel Xeon).", "rev-vdW-DF2 single point on a slab in our DFT code, with a search for lower electronic states, 4 runs (100 to 102 atoms): 74 to 949 s each on 16 vCPUs (AMD EPYC, Intel Xeon).", "a search for a fragment's poses with the learned potential PET-MAD (82 atoms): 436 s on 16 vCPUs (Intel Xeon).", "a search for a fragment's poses among spectators with the learned potential PET-MAD (102 atoms): 713 s on 16 vCPUs (Intel Xeon).", "r²SCAN+rVV10 single point on a slab in our DFT code, with a search for lower electronic states, 3 runs (100 to 102 atoms): 168 to 213 s each on 16 vCPUs (AMD EPYC).", "optB88-vdW single point on a slab in our DFT code, with a search for lower electronic states, 3 runs (100 to 102 atoms): 64 to 121 s each on 16 vCPUs (AMD EPYC, Intel Xeon).", "RPBE single point on a slab in our DFT code, with a search for lower electronic states, 3 runs (100 to 102 atoms): 59 to 177 s each on 16 vCPUs (AMD EPYC, Intel Xeon).", "rev-vdW-DF2 force constants of an adsorbate by finite differences in our DFT code (102 atoms): 190 s on 16 vCPUs (AMD EPYC).", "rev-vdW-DF2 relaxation with a molecule's height held in our DFT code, with the learned potential PET-MAD choosing the steps, 2 runs (102 atoms): 76 to 196 s each on 16 vCPUs (AMD EPYC, Intel Xeon)."]}